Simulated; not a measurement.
{"formula": "BaSr3Ca4", "space_group": "Pmn2_1", "property": "Bader charges", "method": {"name": "r²SCAN, with Bader's analysis of the density", "program": "our DFT code", "known_error": "In our tests on over 100 crystals, our DFT code's and VASP's mean charges of an element differed by 0.01 e in the median, and by about 0.3 e at most, in perchlorates, where our DFT code's match a calculation with all the electrons."}, "notes": ["Sites are numbered by element in the order of the structure's list, and are given only where an element's atoms differ by 0.05 e or more.", "A Bader charge is not an oxidation state: in a salt it's usually smaller, and in an alloy it also counts how the atoms share the space.", "Our own script averages the atoms' charges, and gives any maximum of the density on a bond between two like atoms of a non-metal or metalloid to those atoms.", "Electrons between the atoms, as in an electride, count as an atom's unless the density has a maximum there."], "caution": "The crystal's structure or ground state is in some doubt; see the notes after the results.", "values": {"mean_charges_e": {"Ba": 0.53, "Sr": 0.64, "Ca": -0.61}, "charges_of_unlike_sites_e": {"Ca1": -0.91, "Ca2": -0.64, "Ca3": -0.45}, "mean_basin_volumes_Å3": {"Ba": 46.0, "Sr": 39.3, "Ca": 60.8}}, "structure": {"cell": {"a": 13.705, "b": 8.337, "c": 7.13}, "sites": [["Ba", "2a", 0, 0.1237, 0], ["Sr", "2a", 0, 0.6296, 0.0083], ["Sr", "4b", 0.243, 0.6293, 0.6562], ["Ca", "2a", 0, 0.3748, 0.5048], ["Ca", "2a", 0, 0.8785, 0.4957], ["Ca", "4b", 0.2439, 0.1222, 0.6527]], "relaxed_in": "r²SCAN", "starting_structure": "a calculated one from the Alexandria database"}, "ground_state": {"method": "r²SCAN", "program": "our DFT code", "energy_above_hull_meV_per_atom": 43, "magnetic_order": "none", "kind_of_order_is_decided_in_this_method": false}, "notes_on_the_results": {"notes": ["The remaining notes are on the crystal's structure and ground state.", "A rougher run with a net moment of 2 μB held in the primitive cell lay 31 meV per atom lower, so a state with moments probably lies lower."]}, "run_times": {"this_property": ["Our DFT code, r²SCAN single point with Bader charges (16 atoms, 120 k-points): 31 s on 16 vCPUs (AMD EPYC)."]}}